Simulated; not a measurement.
{"formula": "Ti6CuGa", "space_group": "P4/mmm", "property": "magnetic moments under pressure", "method": {"name": "r²SCAN, from cells of slightly less and more volume with the shape and atoms relaxed, at 0 K", "program": "dft", "known_error": "In our tests of r²SCAN on three strongly magnetic metals, the net moment's fall with pressure was within 12% of the measured one in two of them, but three times too small in YFe₂, and in 29 crystals whose d ln m/d ln V was 1 or more, another meta-GGA found no magnetic order in half, and typically differed by a factor of two in the rest."}, "notes": ["The remaining notes are on the crystal's structure and ground state.", "r²SCAN can give a metal moments that are too large, or that the real one lacks, and can choose the wrong order."], "caution": "The crystal's structure or ground state is in some doubt; see the notes after the results.", "structure": {"cell": {"a": 3.992, "c": 7.977}, "sites": [["Ti", "1a", 0, 0, 0], ["Ti", "1b", 0, 0, 0.5], ["Ti", "4i", 0, 0.5, 0.2471], ["Cu", "1c", 0.5, 0.5, 0], ["Ga", "1d", 0.5, 0.5, 0.5]], "relaxed_in": "r²SCAN", "starting_structure": "a calculated one from the Alexandria database"}, "values": {"log_moment_slope_with_log_volume": 4.29, "hydrostatic_bulk_modulus_GPa": 114}, "ground_state": {"method": "r²SCAN", "program": "dft", "energy_above_hull_meV_per_atom": 53, "magnetic_order": "antiferromagnetic"}, "notes_on_the_results": {"notes": ["With 2% less and more volume (steps of 0.02 in ln V), and the shape and atoms relaxed, in the same magnetic order, the pressure changes by +2.37 and −2.19 GPa, which is a bulk modulus of 114 GPa. Each 1% of volume changes a by 0.34% and c by 0.32%.", "The integral of the spin density's size, which is 0.40 μB per atom, changes by −8.81% when squeezed and by +8.35% when stretched, so d ln m/d ln V is 4.29.", "The remaining notes are on the crystal's structure and ground state.", "In its magnetic order, a distortion strains the crystal by up to 0.4%, which is averaged out in the structure that is given."]}, "run_times": {"this_property": ["r²SCAN relaxation in a fixed cell, 6 runs (16 atoms, 350 k-points, spin-polarised): from 29 s (1 step) to 44 s (3 steps) on 16 vCPUs (AMD EPYC), summing to 3.8 min."]}}